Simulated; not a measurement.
{"formula": "Mg3Pd7", "space_group": "C2/m", "property": "Bader charges", "method": {"name": "r²SCAN, with Bader's analysis of the density", "program": "our DFT code", "known_error": "In our tests on over 100 crystals, our DFT code's and VASP's mean charges of an element differed by 0.01 e in the median, and by about 0.3 e at most, in perchlorates, where our DFT code's match a calculation with all the electrons."}, "notes": ["Sites are numbered by element in the order of the structure's list, and are given only where an element's atoms differ by 0.05 e or more.", "A Bader charge is not an oxidation state: in a salt it's usually smaller, and in an alloy it also counts how the atoms share the space.", "Our own script averages the atoms' charges, and gives any maximum of the density on a bond between two like atoms of a non-metal or metalloid to those atoms.", "Electrons between the atoms, as in an electride, count as an atom's unless the density has a maximum there."], "values": {"mean_charges_e": {"Mg": 1.6, "Pd": -0.69}, "charges_of_unlike_sites_e": {"Pd1": -0.63, "Pd2": -0.81, "Pd3": -0.75, "Pd4": -0.54}, "mean_basin_volumes_Å3": {"Mg": 5.4, "Pd": 19.5}}, "structure": {"cell": {"a": 14.183, "b": 4.042, "c": 5.519, "beta": 104.95}, "sites": [["Mg", "2a", 0, 0, 0], ["Mg", "4i", 0.1932, 0, 0.6209], ["Pd", "2c", 0, 0, 0.5], ["Pd", "4i", 0.2028, 0, 0.1199], ["Pd", "4i", 0.3947, 0, 0.6818], ["Pd", "4i", 0.4017, 0, 0.1837]], "relaxed_in": "r²SCAN", "starting_structure": "a calculated one from the Alexandria database"}, "ground_state": {"method": "r²SCAN", "program": "our DFT code", "energy_above_hull_meV_per_atom": 9, "magnetic_order": "none"}, "run_times": {"this_property": ["Our DFT code, r²SCAN single point with Bader charges (10 atoms, 576 k-points): 15 s on 16 vCPUs (AMD EPYC)."]}}